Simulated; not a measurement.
{"material": "ZrO2 with S on 1.56% of the anion sites, stress-free", "wanted": "its permittivity, stiffness and piezoelectric constants", "series": ["Fluorite oxides with 1 S on anion sites, in a cell of 32 formula units, stress-free: the host changes", "ZrO2 with n S on anion sites, in a cell of 32 formula units, stress-free: the number n changes"], "method": "Plane-wave PAW DFT in our DFT code, at 0 K, in a neutral periodic cell of 32 formula units, Zr32O63S, with a smooth cutoff centred at 570 eV (510 in HSE06). Structures were searched with the learned potential PET-MAD, and relaxed on the forces of r²SCAN+rVV10. Vacancies and guest anions are on the lowest sites that a search of each stress-free phase found. The search for the tetragonal phase leans against forms in which Hf and Zr lose their eighth bond, so such a form can lie lower. The cell's edges are relaxed and its angles held, but for the monoclinic one. Values in r²SCAN, PBEsol, LDA and HSE06 are each relaxed again in that functional, on its own lattice. Gaps are between the last filled and the first empty level on four k-points that include Γ, after a search for lower electronic states. Optical permittivities and Born charges are by perturbation theory, on k-points that our DFT code refines. The ions' harmonic response, the stiffness and the Berry phases are by finite differences on the k-point (¼, ¼, ¼), and in HSE06 on those four points.", "definitions": "Permittivities are relative and at fixed strain, stiffnesses are at fixed field, and piezoelectric constants are the proper ones. All are those of one domain, with no part from moving walls, hopping defects or a change of phase. Axes 1, 2 and 3 are x, y and z, which lie along or near each cell's a, b and c. In the polar phase a is the long axis, and c points along the polarisation as counted from the fluorite structure. The tetragonal phase has a cell like the fluorite's, and its fourfold axis is that of its largest shift, which is usually a. d33f is along c, with the plane across it clamped. A mean is a third of the trace. The effective polar frequency is that at which one vibration with all the Born charges' strength would give the ions' part of the permittivity. The shifts are means along axis 3, for a field or a strain along it, and linearity is tested only there. Coordinations are Hoppe's effective ones.", "known_errors": ["Mean errors of r²SCAN+rVV10 against measurements at room temperature, with marks that were set beforehand: monoclinic and polar fluorites' static permittivity, 17% on 4 values (mark 25%); bulk yttria-stabilised zirconia's static permittivity, 21% on 4 values (mark 20%) and 44% on 1 change with doping, which misses; doped tetragonal and cubic films' static permittivity, 41% on 6 values (mark 25%), which misses; yttria-stabilised zirconia's optical permittivity, 9% on 1 value (mark 10%).", "For HfO2 and its alloys alone, the sizes were off by these amounts: static permittivity −31 to +145% (8 values).", "For ZrO2 and its alloys alone, the sizes were off by these amounts: static permittivity −11 to +27% (6 values); optical permittivity +9% (1 value).", "Laboratories differ by up to about half on these permittivities. Stiffnesses, piezoelectric constants, strained films and uncompensated vacancies weren't checked against measurements.", "Against denser k-meshes, in one or two doped cells, the semilocal permittivities, stiffnesses and e33 moved by 0.2% at most, and the shears' e by under 2%, but the one k-point splits tetragonal HfO2's two equal principal values by up to 6%.", "In 16 polar cells VASP, along our DFT code's patterns of shifts, differed on average by 2.9% in the ions' part of ε33, 3.7% in e33 and 0.6% in C33.", "In 3 doped hafnias, the standard deviation between two or three quasi-random arrangements was 0 to 2% in the monoclinic phase's mean static permittivity, 1 to 5% in the polar one's, 18 to 39% in the tetragonal one's and 7 to 43% in e33.", "In 5 doped zirconias, the standard deviation between two or three quasi-random arrangements was 0 to 1% in the monoclinic phase's mean static permittivity, 1 to 10% in the polar one's, 2 to 7% in the tetragonal one's and 3 to 32% in e33."], "doubts": ["Some of these results are doubtful; see the notes after them."], "phases": {"polar orthorhombic (Pca2₁)": {"mean_static_permittivity": {"r²SCAN+rVV10": 25.5, "r²SCAN": 26.4, "PBEsol": 26.7, "LDA": 24.8, "HSE06": 25.3}, "static_permittivity_11_22_33": {"r²SCAN+rVV10": [22.0, 27.4, 27.0], "r²SCAN": [22.6, 28.6, 28.0], "PBEsol": [23.3, 29.4, 27.5], "LDA": [21.8, 27.2, 25.5], "HSE06": [21.7, 27.4, 26.9]}, "mean_optical_permittivity": {"r²SCAN+rVV10": 5.17, "r²SCAN": 5.15, "PBEsol": 5.65, "LDA": 5.63, "HSE06": 4.79}, "e33_C_per_m2": {"r²SCAN+rVV10": -1.71, "r²SCAN": -1.57, "PBEsol": -1.6, "LDA": -1.8, "HSE06": -1.54}, "e31_C_per_m2": {"r²SCAN+rVV10": -1.64, "r²SCAN": -1.93, "PBEsol": -1.53, "LDA": -1.19, "HSE06": -2.03}, "e32_C_per_m2": {"r²SCAN+rVV10": -1.92, "r²SCAN": -1.95, "PBEsol": -1.8, "LDA": -1.7, "HSE06": -1.87}, "e15_C_per_m2": {"r²SCAN+rVV10": -0.26, "r²SCAN": -0.31, "PBEsol": -0.26, "LDA": -0.2, "HSE06": -0.34}, "e24_C_per_m2": {"r²SCAN+rVV10": 0.74, "r²SCAN": 0.75, "PBEsol": 0.79, "LDA": 0.77, "HSE06": 0.66}, "d33_pm_per_V": {"r²SCAN+rVV10": -3.0, "r²SCAN": -2.3, "PBEsol": -2.9, "LDA": -3.8, "HSE06": -2.1}, "d31_pm_per_V": {"r²SCAN+rVV10": -2.3, "r²SCAN": -3.7, "PBEsol": -2.1, "LDA": -0.6, "HSE06": -4.2}, "d32_pm_per_V": {"r²SCAN+rVV10": -3.2, "r²SCAN": -3.2, "PBEsol": -3.2, "LDA": -2.9, "HSE06": -2.7}, "d15_pm_per_V": {"r²SCAN+rVV10": -2.9, "r²SCAN": -3.8, "PBEsol": -3.1, "LDA": -2.1, "HSE06": -4.1}, "d24_pm_per_V": {"r²SCAN+rVV10": 8.8, "r²SCAN": 9.1, "PBEsol": 10.0, "LDA": 9.2, "HSE06": 7.7}, "d33f_pm_per_V": {"r²SCAN+rVV10": -4.83, "r²SCAN": -4.37, "PBEsol": -4.64, "LDA": -5.08, "HSE06": -4.11}, "C11_C22_C33_GPa": {"r²SCAN+rVV10": [371, 372, 355], "r²SCAN": [349, 371, 359], "PBEsol": [360, 360, 345], "LDA": [395, 378, 354], "HSE06": [346, 386, 374]}, "C23_C13_C12_GPa": {"r²SCAN+rVV10": [123, 106, 148], "r²SCAN": [122, 98, 136], "PBEsol": [122, 108, 147], "LDA": [131, 124, 168], "HSE06": [125, 95, 134]}, "C44_C55_C66_GPa": {"r²SCAN+rVV10": [84, 89, 123], "r²SCAN": [82, 83, 118], "PBEsol": [78, 84, 117], "LDA": [84, 94, 127], "HSE06": [86, 82, 119]}, "Hill_bulk_and_shear_moduli_GPa": {"r²SCAN+rVV10": [206, 106], "r²SCAN": [199, 103], "PBEsol": [202, 100], "LDA": [218, 106], "HSE06": [201, 105]}, "gap_eV": {"r²SCAN+rVV10": 3.57, "r²SCAN": 3.57, "PBEsol": 3.09, "LDA": 3.06, "HSE06": 4.51}, "lattice_constants_A": {"r²SCAN+rVV10": [5.288, 5.079, 5.09], "r²SCAN": [5.303, 5.09, 5.106], "PBEsol": [5.273, 5.068, 5.077], "LDA": [5.231, 5.034, 5.035], "HSE06": [5.285, 5.076, 5.091]}, "what_explains_them_in_r²SCAN+rVV10": {"volume_per_cation_site_A3": 34.18, "density_g_per_cm3": 6.012, "by_element": {"Zr": {"coordination": 6.7, "bond_A": 2.151, "bader_charge_e": 2.68, "mean_born_charge_e": 5.38, "shift_against_O_pm_per_MV_per_cm": 0.88, "shift_against_O_pm_per_percent_of_strain": -1.19}, "O": {"coordination": 3.4, "bond_A": 2.149, "bader_charge_e": -1.34, "mean_born_charge_e": -2.7}, "S": {"coordination": 3.3, "bond_A": 2.453, "bader_charge_e": -1.13, "mean_born_charge_e": -1.95, "shift_against_O_pm_per_MV_per_cm": -0.52, "shift_against_O_pm_per_percent_of_strain": 1.67}}, "largest_shear_stress_that_the_held_shape_leaves_GPa": 1.3, "anions'_mean_polar_shift_A": 0.305, "vacancies'_and_guest_anions'_sites": [{"what": "S", "bonded_sites": ["Zr", "Zr", "Zr"]}], "effective_polar_frequency_per_cm": 303, "ions'_part_of_the_permittivity_33": {"linear": 21.9, "between fields of ±1 MV/cm": 21.9}, "with_the_ions_clamped": {"e33_C_per_m2": 0.64, "C33_GPa": 410}, "ions'_part_of_e33_C_per_m2": {"linear": -2.35, "between strains of ±0.5%": -2.35}}}, "tetragonal (P4₂/nmc)": {"mean_static_permittivity": {"r²SCAN+rVV10": 51.6, "r²SCAN": 43.9, "PBEsol": 39.7, "LDA": 45.5, "HSE06": 28.6}, "static_permittivity's_principal_values": {"r²SCAN+rVV10": [19.2, 60.6, 75.1], "r²SCAN": [19.2, 53.9, 58.7], "PBEsol": [21.4, 46.4, 51.4], "LDA": [20.9, 54.1, 61.6], "HSE06": [19.2, 27.4, 39.3]}, "mean_optical_permittivity": {"r²SCAN+rVV10": 5.15, "r²SCAN": 5.1, "PBEsol": 5.61, "LDA": 5.66, "HSE06": 4.72}, "Hill_bulk_and_shear_moduli_GPa": {"r²SCAN+rVV10": [170, 59]}, "gap_eV": {"r²SCAN+rVV10": 3.79, "r²SCAN": 3.84, "PBEsol": 3.32, "LDA": 3.13, "HSE06": 4.77}, "lattice_constants_A": {"r²SCAN+rVV10": [5.245, 5.109, 5.114], "r²SCAN": [5.277, 5.125, 5.128], "PBEsol": [5.225, 5.101, 5.105], "LDA": [5.154, 5.058, 5.064], "HSE06": [5.27, 5.12, 5.116]}, "share_of_Hf_and_Zr_with_eight_bonds_of_those_that_vacancies_allow": {"r²SCAN+rVV10": 0.78, "r²SCAN": 0.56, "PBEsol": 0.5, "LDA": 0.88, "HSE06": 0.22}, "what_explains_them_in_r²SCAN+rVV10": {"volume_per_cation_site_A3": 34.26, "density_g_per_cm3": 5.996, "by_element": {"Zr": {"coordination": 6.4, "bond_A": 2.147, "bader_charge_e": 2.69, "mean_born_charge_e": 5.42, "shift_against_O_pm_per_MV_per_cm": 2.73}, "O": {"coordination": 3.2, "bond_A": 2.146, "bader_charge_e": -1.35, "mean_born_charge_e": -2.72}, "S": {"coordination": 3.8, "bond_A": 2.485, "bader_charge_e": -1.14, "mean_born_charge_e": -2.0, "shift_against_O_pm_per_MV_per_cm": -2.51}}, "largest_shear_stress_that_the_held_shape_leaves_GPa": 1.2, "anions'_mean_tetragonal_shift_along_a_b_c_A": [0.29, 0.01, 0.0], "vacancies'_and_guest_anions'_sites": [{"what": "S", "bonded_sites": ["Zr", "Zr", "Zr", "Zr"]}], "effective_polar_frequency_per_cm": 200, "ions'_part_of_the_permittivity_33": {"linear": 65.4, "between fields of ±1 MV/cm": 66.3}}}, "monoclinic (P2₁/c)": {"mean_static_permittivity": {"r²SCAN+rVV10": 20.6, "r²SCAN": 21.1, "PBEsol": 21.6, "LDA": 20.3, "HSE06": 20.1}, "static_permittivity's_principal_values": {"r²SCAN+rVV10": [16.8, 21.5, 23.6], "r²SCAN": [17.2, 22.0, 24.0], "PBEsol": [17.5, 22.4, 24.8], "LDA": [16.5, 21.0, 23.4], "HSE06": [16.8, 20.8, 22.8]}, "mean_optical_permittivity": {"r²SCAN+rVV10": 5.03, "r²SCAN": 4.99, "PBEsol": 5.46, "LDA": 5.46, "HSE06": 4.63}, "Hill_bulk_and_shear_moduli_GPa": {"r²SCAN+rVV10": [171, 95]}, "gap_eV": {"r²SCAN+rVV10": 3.44, "r²SCAN": 3.42, "PBEsol": 2.89, "LDA": 2.85, "HSE06": 4.32}, "lattice_constants_A": {"r²SCAN+rVV10": [5.254, 5.131, 5.267], "r²SCAN": [5.294, 5.156, 5.266], "PBEsol": [5.262, 5.129, 5.248], "LDA": [5.207, 5.087, 5.217], "HSE06": [5.29, 5.154, 5.239]}, "what_explains_them_in_r²SCAN+rVV10": {"angles_deg": [90.0, 90.0, 98.9], "volume_per_cation_site_A3": 35.07, "density_g_per_cm3": 5.857, "by_element": {"Zr": {"coordination": 6.7, "bond_A": 2.148, "bader_charge_e": 2.67, "mean_born_charge_e": 5.31, "shift_against_O_pm_per_MV_per_cm": 0.58}, "O": {"coordination": 3.4, "bond_A": 2.146, "bader_charge_e": -1.34, "mean_born_charge_e": -2.67}, "S": {"coordination": 3.4, "bond_A": 2.486, "bader_charge_e": -1.14, "mean_born_charge_e": -2.0, "shift_against_O_pm_per_MV_per_cm": 0.1}}, "largest_shear_stress_that_the_held_shape_leaves_GPa": 1.0, "vacancies'_and_guest_anions'_sites": [{"what": "S", "bonded_sites": ["Zr", "Zr", "Zr"]}], "effective_polar_frequency_per_cm": 341, "ions'_part_of_the_permittivity_33": {"linear": 16.4, "between fields of ±1 MV/cm": 16.4}}}}, "changes": {"from": "ZrO2, stress-free", "the polar phase's mean static permittivity": {"r²SCAN+rVV10": 0.5, "r²SCAN": 0.6, "PBEsol": 0.3, "LDA": 0.3, "HSE06": 0.5, "methods_agree_on_the_sign": "yes"}, "the polar phase's e33, in C/m²": {"r²SCAN+rVV10": -0.05, "r²SCAN": -0.09, "PBEsol": -0.04, "LDA": -0.02, "HSE06": -0.13, "methods_agree_on_the_sign": "yes"}, "the polar phase's d33 with its plane clamped, in pm/V": {"r²SCAN+rVV10": -0.4, "r²SCAN": -0.47, "PBEsol": -0.35, "LDA": -0.32, "HSE06": -0.55, "methods_agree_on_the_sign": "yes"}, "the tetragonal phase's mean static permittivity": {"r²SCAN+rVV10": 2.9, "r²SCAN": -12.9, "PBEsol": -11.8, "LDA": 5.3, "HSE06": -23.7, "methods_agree_on_the_sign": "no"}, "the monoclinic phase's mean static permittivity": {"r²SCAN+rVV10": 0.8, "r²SCAN": 1.0, "PBEsol": 1.0, "LDA": 0.8, "HSE06": 0.9, "methods_agree_on_the_sign": "yes"}}, "r²SCAN+rVV10_structure_of_the_polar_phase": {"cell_A": [[10.576, 0.0, 0.0], [0.0, 10.158, 0.0], [0.0, 0.0, 10.18]], "fractional_positions": {"Zr": "0.9830 0.9944 0.0015; 0.9838 0.9945 0.4979; 0.9980 0.7701 0.7465; 0.0157 0.7604 0.2533; 0.9880 0.4951 0.9974; 0.9847 0.4931 0.4968; 0.0153 0.2575 0.7479; 0.0148 0.2612 0.2478; 0.7609 0.9943 0.7481; 0.7652 0.9927 0.2495; 0.7339 0.7594 0.0003; 0.7319 0.7588 0.4989; 0.7665 0.4920 0.7491; 0.7663 0.4933 0.2479; 0.7370 0.2626 0.0009; 0.7348 0.2599 0.4981; 0.4862 0.9934 0.0007; 0.4832 0.9897 0.5032; 0.5143 0.7556 0.7524; 0.5158 0.7589 0.2519; 0.4864 0.4925 0.9986; 0.4862 0.4918 0.4959; 0.5216 0.2543 0.7511; 0.5148 0.2587 0.2481; 0.2636 0.9880 0.7526; 0.2673 0.9905 0.2569; 0.2370 0.7676 0.0147; 0.2310 0.7546 0.5083; 0.2766 0.4605 0.7411; 0.2666 0.4939 0.2494; 0.2350 0.2567 0.0017; 0.2347 0.2538 0.4932", "O": "0.8614 0.8617 0.8738; 0.8757 0.8610 0.6200; 0.8655 0.8574 0.3731; 0.8841 0.8563 0.1235; 0.9345 0.5945 0.8184; 0.8144 0.5912 0.5680; 0.9337 0.5898 0.3153; 0.8176 0.5909 0.0664; 0.8695 0.3579 0.8732; 0.8856 0.3590 0.6234; 0.8656 0.3576 0.3726; 0.8857 0.3593 0.1226; 0.9334 0.0907 0.8169; 0.8161 0.0935 0.5691; 0.9341 0.0916 0.3163; 0.8156 0.0925 0.0698; 0.6154 0.8941 0.8747; 0.6308 0.8923 0.6256; 0.6155 0.8949 0.3752; 0.6339 0.8951 0.1249; 0.6861 0.6625 0.8169; 0.5639 0.6610 0.5671; 0.6844 0.6611 0.3177; 0.5666 0.6622 0.0667; 0.6213 0.3940 0.8748; 0.6358 0.3932 0.6236; 0.6163 0.3932 0.3722; 0.6349 0.3960 0.1238; 0.6858 0.1609 0.8219; 0.5698 0.1564 0.5712; 0.6833 0.1605 0.3179; 0.5669 0.1634 0.0676; 0.3695 0.8607 0.8842; 0.3826 0.8553 0.6286; 0.3663 0.8528 0.3801; 0.3848 0.8600 0.1313; 0.4444 0.5769 0.8122; 0.3154 0.5771 0.5516; 0.4382 0.5875 0.3129; 0.3189 0.5941 0.0681; 0.3740 0.3448 0.8755; 0.3897 0.3456 0.6187; 0.3660 0.3551 0.3706; 0.3843 0.3584 0.1224; 0.4356 0.0872 0.8159; 0.3135 0.0863 0.5668; 0.4336 0.0909 0.3221; 0.3171 0.0905 0.0712; 0.1124 0.8981 0.8797; 0.1247 0.9034 0.6257; 0.1178 0.8946 0.3779; 0.1321 0.9004 0.1309; 0.0553 0.6684 0.5549; 0.1856 0.6633 0.3160; 0.0685 0.6631 0.0692; 0.1205 0.3936 0.8714; 0.1360 0.3901 0.6195; 0.1154 0.3951 0.3713; 0.1355 0.3959 0.1223; 0.1857 0.1608 0.8157; 0.0640 0.1634 0.5638; 0.1827 0.1609 0.3152; 0.0655 0.1634 0.0661", "S": "0.2055 0.6768 0.7869"}}, "notes_on_the_results": {"doubts": ["In r²SCAN+rVV10, r²SCAN, PBEsol and HSE06 the tetragonal cell has distorted with the cell's own period, and only 22 to 78% of the Hf and Zr that could have eight bonds keep them. That can halve its permittivity.", "The methods disagree widely on the tetragonal phase's mean static permittivity: from 28.6 to 51.6.", "The tetragonal phase's atoms moved further after its cell was relaxed, which leaves a stress of 0.4 GPa in PBEsol."]}, "run_times": ["one phase's search with PET-MAD, and its r²SCAN+rVV10 relaxations in our DFT code, 6 runs (96 atoms): 325 to 2,373 s each on 8 vCPUs (Intel Xeon).", "r²SCAN+rVV10 relaxations and responses to fields and strains, for 3 phases, in our DFT code (96 atoms): 3,073 s on 16 vCPUs (Intel Xeon).", "the phases relaxed again in r²SCAN, in our DFT code, with steps from PET-MAD (96 atoms): 296 s on 8 vCPUs (Intel Xeon).", "r²SCAN relaxations and responses to fields and strains, for 3 phases, in our DFT code (96 atoms): 2,901 s on 16 vCPUs (Intel Xeon).", "the phases relaxed again in PBEsol, in our DFT code, with steps from PET-MAD (96 atoms): 291 s on 8 vCPUs (Intel Xeon).", "PBEsol relaxations and responses to fields and strains, for 3 phases, in our DFT code (96 atoms): 722 s on 16 vCPUs (AMD EPYC).", "the phases relaxed again in LDA, in our DFT code, with steps from PET-MAD (96 atoms): 142 s on 8 vCPUs (Intel Xeon).", "LDA relaxations and responses to fields and strains, for 3 phases, in our DFT code (96 atoms): 1,058 s on 16 vCPUs (Intel Xeon).", "HSE06 relaxations and responses to fields and strains, for 3 phases, in our DFT code (96 atoms): 344 s on one H100."]}